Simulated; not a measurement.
{"formula": "CaF2", "space_group": "P-62m", "property": "relaxed structure and formation energy", "method": {"name": "r²SCAN", "program": "dft", "known_error": "On oxides and halides in our tests, it missed measured formation enthalpies by 0.07 eV per atom and volumes by 1% on average. Its competing phases and elements may have used any of our builds. Put on one zero, their energies agreed within 0.13 meV per atom in nine of ten, but about one magnetic run in fifty ended in another state."}, "notes": ["A learned potential took the relaxation's first steps, and DFT finished it. No distortion of lower symmetry was looked for, except any that an order of spins or orbitals brings, so the crystal may be unstable against one.", "The hull is built from a list of measured and predicted phases of these elements, in the same method. Most of those were relaxed by a learned potential and then loosely by DFT, which in a few left the potential's cell as it was.", "A label such as Ca1 counts that element's sites, in the structure's order.", "The formation energy is relative to fcc Ca and F₂ molecules.", "The gap of a halide in r²SCAN is typically 25 to 35% too narrow, by our tests."], "structure": {"cell": {"a": 6.007, "c": 3.489}, "sites": [["Ca", "1a", 0, 0, 0], ["Ca", "2d", "1/3", "2/3", 0.5], ["F", "3f", 0.4107, 0, 0], ["F", "3g", 0.7422, 0, 0.5]], "relaxed_in": "r²SCAN", "before_relaxation": {"source": "a calculated one from the Open Quantum Materials Database", "space_group": "P-62m", "cell": {"a": 5.887, "c": 3.374}, "sites": [["Ca", "1a", 0, 0, 0], ["Ca", "2d", "1/3", "2/3", 0.5], ["F", "3f", 0.4126, 0, 0], ["F", "3g", 0.7429, 0, 0.5]]}}, "values": {"formation_energy_eV_per_atom": -4.2, "energy_above_hull_meV_per_atom": 45, "cohesive_energy_eV_per_atom": 5.48, "band_gap_eV": 7.86, "gap_is_direct": true, "least_direct_gap_eV": 7.86, "density_g_per_cm3": 3.57, "volume_Å3_per_atom": 12.12, "magnetic_order": "none", "dimensions_of_bonding": 3, "is_polar": false, "nearest_neighbours_Å": {"Ca–F": 2.26}, "neighbours": {"Ca1": "9 F (6 at 2.33 and 3 at 2.47 Å) [CaF₉ tricapped trigonal prism]", "Ca2": "9 F (3 at 2.26 and 6 at 2.52 Å) [CaF₉ tricapped trigonal prism]", "F1": "5 Ca (1 at 2.47 and 4 at 2.52 Å)", "F2": "4 Ca (2 at 2.26 and 2 at 2.33 Å)"}, "shortest_distances_of_other_pairs_Å": {"Ca–Ca": 3.47}, "lowest_mixture_of_other_formulas": [{"formula": "CaF3", "space_group": "P2_1/m", "share_of_atoms": 0.8, "formation_energy_eV_per_atom": -3.108, "structure_is_by_analogy": true}, {"formula": "Ca2F", "space_group": "Cm", "share_of_atoms": 0.2, "formation_energy_eV_per_atom": -1.997, "structure_is_from": "the Materials Project"}], "energy_above_that_mixture_meV_per_atom": -1314}, "measured": ["Measured on CaF2 (Fm-3m): band gap 12.5 eV.", "Measured on CaF2 (Fm-3m): band gap 12.2 eV.", "Measured on CaF2 (fluorite, Fm-3m): band gap 12.11 eV (298 K).", "Measured on CaF2 (Fm-3m): cohesive energy 1548 kJ/mol (enthalpy of atomization).", "Measured on CaF2 (Fm-3m): cohesive energy 5.36 eV per atom (heats of formation).", "Measured on CaF2 (cubic, Fm-3m): density 3.18 g/cm³ (293 K).", "Measured on CaF2 (Fm-3m): density 3.18 g/cm³ (natural).", "Measured on CaF2 (fluorite, Fm-3m): formation enthalpy -1219.6 kJ/mol (298 K).", "Measured on CaF2 (Fm-3m): formation enthalpy -290.3 kcal/mol.", "Measured on CaF2 (Fm-3m): formation enthalpy -1228 kJ/mol (298 K).", "Measured on CaF2 (Fm-3m): smallest direct gap 12.1 eV (far-UV reflectance).", "Measured on CaF2 (Fm-3m): volume 13.59 Å³/atom (diffraction).", "Measured on CaF2 (Fm-3m): volume 13.59 Å³/atom (298 K, diffraction).", "Measured on CaF2 (Fm-3m): volume 13.58 Å³/atom (diffraction)."], "notes_on_the_results": {"notes": ["Through its 9 F, Ca1 shares faces with 2 Ca, and edges with 12 Ca. Through its 9 F, Ca2 shares faces with 5 Ca, edges with 6 Ca, and corners with 6 Ca.", "The crystal lies 45 meV per atom above another structure of this formula, a measured one (COD 2300449) in space group Fm-3m. That structure has a formation energy of −4.245 eV per atom and 13.4 Å³ per atom, and is listed with 3 atoms in its primitive cell. On its own mesh of k-points, that structure's gap is 8.0 eV in r²SCAN.", "No moments survive from a start with parallel spins.", "The band gap is direct, at Γ. The valence bands are as high at L, to within 0.01 eV."]}, "run_times": {"relaxation_and_ground_state": ["The learned potential PET-MAD, first guess at the structure, which DFT may not use (9 atoms): 16 s on 4 vCPUs (AMD EPYC).", "r²SCAN single point, 2 runs (9 atoms): 6 s (112 k-points, spin-polarised) and 6 s (396 k-points) on 4 vCPUs (AMD EPYC).", "r²SCAN relaxation (9 atoms, 112 k-points, 5 steps): 8 s on 4 vCPUs (AMD EPYC).", "r²SCAN single point with band energies, 2 runs (9 atoms, 112 k-points): 5 s (bands at 18 k-points) and 12 s (bands at 77 k-points) on 4 vCPUs (AMD EPYC).", "Together these used 3.5 vCPU-minutes."]}}